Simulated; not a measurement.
{"formula": "Sc2Ru6BC", "space_group": "Fm-3m", "property": "relaxed structure and formation energy", "method": {"name": "r²SCAN", "program": "dft", "known_error": "On alloys and other crystals with few anions or none in our tests, it missed measured formation enthalpies by 0.05 eV per atom and volumes by 1.5% on average. Its competing phases and elements may have used any of our builds. Put on one zero, their energies agreed within 0.13 meV per atom in nine of ten, but about one magnetic run in fifty ended in another state."}, "notes": ["A learned potential took the relaxation's first steps, and DFT finished it. No distortion of lower symmetry was looked for, except any that an order of spins or orbitals brings, so the crystal may be unstable against one.", "The hull is built from a list of measured and predicted phases of these elements, in the same method. Most of those were relaxed by a learned potential and then loosely by DFT, which in a few left the potential's cell as it was.", "In our tests the cohesive energies of 22 transition metals missed by 0.4 eV per atom on average, and a compound carries its elements' errors in proportion.", "The states at the Fermi level are averaged over about 0.1 eV.", "Our list of phases has no other structure of this formula, so none was compared."], "values": {"formation_energy_eV_per_atom": -0.321, "energy_above_hull_meV_per_atom": 80, "cohesive_energy_eV_per_atom": 6.28, "band_gap_eV": 0.0, "states_at_fermi_level_per_eV_per_atom": 0.9, "unenhanced_sommerfeld_coefficient_mJ_per_K2_per_mol_of_atoms": 2.13, "density_g_per_cm3": 8.8, "volume_Å3_per_atom": 13.57, "magnetic_order": "none", "dimensions_of_bonding": 3, "is_polar": false, "nearest_neighbours_Å": {"Ru–C": 2.01, "Ru–B": 2.06, "Sc–Ru": 2.88}, "neighbours": {"Sc": "12 Ru at 2.88 Å [cuboctahedron]", "Ru": "1 C at 2.01 Å, 1 B at 2.06 Å (C–Ru–B 180°), 8 Ru (4 at 2.85 and 4 at 2.92 Å) and 4 Sc at 2.88 Å", "B": "6 Ru at 2.06 Å [BRu₆ octahedron]", "C": "6 Ru at 2.01 Å [CRu₆ octahedron]"}, "lowest_mixture_of_other_formulas": [{"formula": "ScRu3C", "space_group": "Pm-3m", "share_of_atoms": 0.5, "formation_energy_eV_per_atom": -0.305, "structure_is_from": "the Materials Project"}, {"formula": "Sc2Ru5B4", "space_group": "Pbam", "share_of_atoms": 0.275, "formation_energy_eV_per_atom": -0.683, "structure_is_from": "the Materials Project"}, {"formula": "ScRu2", "space_group": "P6_3/mmc", "share_of_atoms": 0.15, "formation_energy_eV_per_atom": -0.404, "structure_is_from": "the Materials Project"}, {"formula": "Ru", "share_of_atoms": 0.075}], "energy_above_that_mixture_meV_per_atom": 80}, "structure": {"cell": {"a": 8.157}, "sites": [["Sc", "8c", 0.25, 0.25, 0.25], ["Ru", "24e", 0.253, 0, 0], ["B", "4a", 0, 0, 0], ["C", "4b", 0.5, 0.5, 0.5]], "relaxed_in": "r²SCAN", "before_relaxation": {"source": "a calculated one from the Alexandria database", "space_group": "Fm-3m", "cell": {"a": 8.218}, "sites": [["Sc", "8c", 0.25, 0.25, 0.25], ["Ru", "24e", 0.2529, 0, 0], ["B", "4a", 0, 0, 0], ["C", "4b", 0.5, 0.5, 0.5]]}}, "notes_on_the_results": {"notes": ["The formation energy is relative to hcp Sc (ferromagnetic in r²SCAN, unlike the real metal; the moments lower that metal by about 40 meV per Sc atom), hcp Ru, α-rhombohedral B and graphite.", "No lower state came from starting with parallel or opposed spins."]}, "run_times": {"relaxation_and_ground_state": ["The learned potential PET-MAD, first guess at the structure, which DFT may not use (10 atoms): 11 s on 4 vCPUs (AMD EPYC).", "r²SCAN single point, 16 runs: from 4 s (10 atoms, 6×6×6 k-mesh, light settings) to 47 s (20 atoms, 108 k-points, spin-polarised, light settings) on 4 vCPUs (Intel Xeon), summing to 5.1 min.", "r²SCAN relaxation (10 atoms, 7×7×7 k-mesh, 5 steps): 8 s on 4 vCPUs (Intel Xeon).", "r²SCAN single point with band energies (10 atoms, 7×7×7 k-mesh, bands at 72 k-points): 15 s on 4 vCPUs (Intel Xeon).", "Together these used 23 vCPU-minutes."]}}